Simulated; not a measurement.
{"formula": "MgCdSnCl6", "space_group": "P-31c", "property": "Mössbauer parameters", "of": {"nucleus": "119Sn"}, "method": {"name": "r²SCAN+rVV10", "program": "dft", "known_error": "In our tests its isomer shifts missed 27 measured ones by 0.12 mm/s on average, and its splittings were typically a quarter off, and too large for tin(II)."}, "notes": ["The parameters are for atoms at rest. Velocities are for the γ ray of 23.87 keV. The splitting has the sign of eQVzz, for the excited level's tabulated quadrupole moment Q of −132 mb (Stone, IAEA, INDC(NDS)-0833, 2021).", "The isomer shift is against CaSnO₃ or SnO₂, from the density at the nucleus by a straight line that is fitted to the measured shifts of 27 sites. How well it ranks similar crystals hasn't been tested.", "Spin–orbit coupling is left out, which can move the gradients at and beside Sn. In our tests it moved some heavy elements' by next to nothing, and Bi's in Bi₂Se₃ by over half.", "The remaining notes are on the crystal's structure and ground state.", "The gap of a halide in r²SCAN+rVV10 is typically 25 to 35% too narrow, by our tests."], "structure": {"cell": {"a": 6.58, "c": 12.144}, "sites": [["Mg", "2c", "1/3", "2/3", 0.25], ["Cd", "2d", "2/3", "1/3", 0.25], ["Sn", "2b", 0, 0, 0], ["Cl", "12i", 0.0136, 0.3647, 0.1313]], "relaxed_in": "r²SCAN+rVV10", "starting_structure": "a calculated one from the Alexandria database"}, "values": {"sites": {"Sn": {"isomer_shift_mm_per_s": 4.4, "quadrupole_splitting_mm_per_s": 0.02, "Vzz_1e21_V_per_m2": -0.26, "asymmetry": 0, "Vzz_axis": "along c"}}}, "ground_state": {"method": "r²SCAN+rVV10", "program": "dft", "energy_above_hull_meV_per_atom": 31, "magnetic_order": "none"}, "notes_on_the_results": {"notes": ["By Löwdin's projections, Sn's valence shell holds 1.97 s and 1.24 p electrons, of which the p orbital along the axis of Vzz holds 0.42 electrons, and the two across it 0.41 each on average. These counts move charge from anions to cations, so they compare only between sites with like neighbours, and to about 0.03 electron. In our tests an imbalance of under 0.2 electron followed the gradient poorly. In a few test crystals an s electron was worth about +3.6 mm/s of shift, and a p electron −0.4."]}, "run_times": {"this_property": ["r²SCAN+rVV10 single point with electric field gradients (18 atoms, 108 k-points): 10 s on 16 vCPUs (Intel Xeon).", "r²SCAN+rVV10 single point (18 atoms, 108 k-points): 16 s on 16 vCPUs (Intel Xeon).", "Together these used 6.9 vCPU-minutes."]}}